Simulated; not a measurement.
{"formula": "MgCoP2O7", "space_group": "C2", "property": "surface energy and band edges", "of": {"face": "(3 1 -1)", "terminations": ["half a plane of O, with half a plane of O at 0.19 Å, O at 0.30 Å, MgO (out of MgO2) at 0.50 Å and P at 0.67 Å beneath it as cut", "O (out of MgO2), with half a plane of O at 0.25 Å, half a plane of O at 0.45 Å and CoPO at 0.74 Å beneath it as cut"]}, "method": {"name": "r²SCAN+U (U = 2.3 eV on Co) on a slab", "program": "dft"}, "notes": ["The cut isn't flat, but goes round some atoms.", "The cut breaks 6.9 Co–O (2.08 to 2.33 Å), 6.9 Mg–O (2.06 to 2.18 Å) and 1.7 P–O (1.58 Å) bonds per nm², for the two new faces together.", "The slab's two sides differ, so its energy and stress are their means, and any pair of numbers is in the order of the terminations.", "In the slab, the orbitals that have a U started from the crystal's own filling. The free atoms were slightly shaken. The outer ions' other fillings weren't searched, and one may lie lower.", "The slab is bare and stoichiometric. A learned potential (PET-OMat) chose its cut and starting positions, from which r²SCAN+U relaxed it, with its middle held.", "The remaining notes are on the crystal's structure and ground state.", "In our tests on oxides, the gap in r²SCAN with a U missed measured ones by 0.5 eV on average, and was about as often too wide as too narrow.", "r²SCAN+U can choose the wrong magnetic order, or give one to a crystal that really has none."], "caution": "Some of these results are doubtful; see the notes after them.", "values": {"mean_surface_energy_J_per_m2": null, "ionisation_energy_eV": null, "electron_affinity_eV": null}, "structure": {"cell": {"a": 6.492, "b": 8.298, "c": 4.509, "beta": 103.4}, "sites": [["Mg", "2a", 0, 0, 0], ["Co", "2a", 0, 0.6224, 0], ["P", "4c", 0.2183, 0.3165, 0.4072], ["O", "2b", 0, 0.3363, 0.5], ["O", "4c", 0.1212, 0.8126, 0.2872], ["O", "4c", 0.2154, 0.1629, 0.2242], ["O", "4c", 0.2364, 0.4671, 0.2195]], "relaxed_in": "r²SCAN+U (U = 2.3 eV on Co)", "starting_structure": "a calculated one from the Materials Project", "slab": {"atoms": 132, "thickness_A": 12.2, "surface_cell": {"a": 9.77, "b": 12.85, "gamma": 67.7}}}, "ground_state": {"method": "r²SCAN+U", "program": "dft", "energy_above_hull_meV_per_atom": 5, "magnetic_order": "antiferromagnetic"}, "notes_on_the_results": {"notes": ["The slab, or the cell that it's set against, may not have kept the crystal's state of spins and orbitals. So its figures are unreliable, and none is given as a value."], "on_the_method": {"known_error": "None applies, since it gives no value."}}, "run_times": {"this_property": ["The learned potential PET-OMat, first guess at the structure, which DFT may not use (22 atoms): 8 s on 4 vCPUs (Intel Xeon).", "The learned potential PET-OMat, screening and relaxations of candidate slabs, 6 runs: from 8 s (at most 96 atoms) to 6.5 min (at most 96 atoms, 9 faces) on 16 vCPUs, summing to 23 min.", "r²SCAN+U single point, 11 runs (spin-polarised): from 16 s (22 atoms, 72 k-points) to 28 min (198 atoms, 6 k-points, cell with vacuum) on 16 vCPUs, summing to 51 min.", "r²SCAN+U single point (198 atoms, 30 k-points, spin-polarised, cell with vacuum): 99 min on 32 vCPUs (Intel Xeon).", "r²SCAN+U relaxation in a fixed cell, 7 runs (spin-polarised): from 99 s (22 atoms, 72 k-points, 9 steps) to 28 min (132 atoms, 4 k-points, cell with vacuum, 12 steps) on 16 vCPUs (Intel Xeon), summing to 71 min.", "r²SCAN+U single point with band energies (132 atoms, 9 k-points, bands at 17 k-points, spin-polarised, cell with vacuum): 7.4 min on 16 vCPUs (Intel Xeon).", "r²SCAN+U single point with band energies, 2 runs (22 atoms, 30 k-points, bands at 1 k-point, spin-polarised): 28 to 29 s each on 4 vCPUs (Intel Xeon).", "HSE06 single point with band energies (22 atoms, 30 k-points, bands at 2 k-points, spin-polarised): 75 s on 16 vCPUs (AMD EPYC).", "Together these used 93 vCPU-hours.", "These runs were for 4 cuts of its faces together."]}}